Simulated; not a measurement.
{"material": "amorphous Ge₃₃Se₆₇", "family": "selector and phase-change alloys", "design": {"base": "Se", "second": "Ge", "second_percent": 33, "third": null, "third_percent": 0, "fourth": null, "fourth_percent": 0}, "nominal_atomic_percent": {"Ge": 33.0, "Se": 67.0}, "method": "One cell of this glass, which learned potentials quenched from the melt and DFT then relaxed. One cell's values scatter about the glass's. The melts were cooled under a load, which was chosen to bring six trial glasses near their measured densities. So fast a quench leaves more disorder than a real glass has, and the composition may really crystallise or unmix. VASP then calculated the cells in r²SCAN+rVV10 at one k-point, without spin. A cell counts as relaxed if no force is over 0.15 eV/Å. A learned potential proposes how the ions follow a strain or a field, and directions in which it slides are pinned. That can leave one cell's modulus a fifth too high. The moduli are Voigt's averages, an upper bound. Neighbours are counted within 0.4 Å of the sum of their covalent radii but not across four-membered rings, and their means are over the atoms. The mean bond length averages each kind of bond's median. The formation energy is from the elements' crystals and molecules, whose runs had their own cutoff and k-meshes, with no correction. The electrons' responses are plain r²SCAN's. The spectrum is of independent electrons on a finer mesh, with the empty bands raised by HSE06's shift. Tauc's line is fitted where α is 100,000 to 400,000 per cm. The index is at 1550 nm, from that spectrum alone. The index leaves out the defects' absorption, below the Tauc gap or under 0.25 eV in r²SCAN. A nearly gapless cell's index can be a fifth from the others'.", "check_against_measurements": {"summary": "Against measurements on chalcogenide films and glasses, this method's mean error, and its root-mean-square error in a change, were: density 3% low and 4% (32 cases, and 1 with no value); Young's modulus 14% low and 20% (32 cases); index 7% high and 11% (18 cases); dielectric constant κ 4% high and 24% (8 cases, and 2 with no value); Tauc gap 22% low and 29% (27 cases). Over amorphous materials of all sorts, they were 1% high and 2% for 50 bond lengths, and 1% high and 13% for 53 coordination numbers. Between like materials the Tauc gap did no better than predicting no change. There were too few cases to judge dielectric constant κ. No formation energy or thermal conductivity was compared.", "properties": {"density": {"bar": "met", "least_change_taken_as_resolved": "10%"}, "Young's modulus": {"bar": "missed, with an error in a change of 20%, against a bar of 13% and 44% for predicting no change", "least_change_taken_as_resolved": "22%"}, "refractive index": {"bar": "missed, with an error in a change of 11%, against a bar of 3.5% and 22% for predicting no change", "least_change_taken_as_resolved": "13%"}, "mean bond length": {"bar": "missed, with an error in a change of 2.7% among films, against a bar of 2% and 22% for predicting no change", "least_change_taken_as_resolved": "4%"}, "mean coordination number": {"bar": "missed, with an error in a change of 13% (15% among films), against a bar of 10% and 69% for predicting no change", "least_change_taken_as_resolved": "17%"}}, "failed": {"Tauc gap, between like materials": "an error in a change of 29%, against a bar of 9% and 24% for predicting no change"}}, "atoms_in_the_cell": {"Ge": 33, "Se": 67}, "density_g_per_cm3": 4.218, "youngs_modulus_gpa": 16.976, "mean_coordination": 2.64, "mean_bond_length_angstrom": 2.383, "formation_energy_ev_per_atom": -0.18, "static_dielectric_constant": 9.939, "refractive_index": 2.593, "tauc_gap_ev": 1.303, "bulk_modulus_gpa": 12.935, "shear_modulus_gpa": 6.625, "electronic_dielectric_constant": 6.587, "hse06_gap_between_levels_at_gamma_ev": 1.17, "failures": [], "structure_from_the_learned_potential": {"cubic_cell_side_angstrom": 14.49, "positions_angstrom": {"Ge": [[9.449, 3.067, 5.291], [8.672, 13.048, 5.454], [2.109, 9.599, 11.2], [12.976, 6.754, 11.343], [10.413, 9.339, 11.635], [0.324, 5.181, 8.695], [11.857, 5.851, 6.026], [5.691, 13.153, 13.459], [12.363, 0.62, 4.879], [3.991, 0.979, 11.337], [2.913, 10.989, 8.493], [10.465, 5.952, 12.949], [11.416, 14.382, 8.682], [12.813, 0.421, 1.516], [9.693, 11.139, 8.263], [13.158, 8.136, 3.598], [12.418, 2.924, 10.473], [10.499, 9.304, 5.915], [1.099, 1.439, 3.169], [5.934, 2.193, 13.942], [5.712, 3.951, 10.798], [6.777, 3.846, 3.097], [11.958, 14.338, 12.244], [7.196, 5.588, 13.501], [1.461, 9.282, 2.889], [4.757, 7.403, 12.414], [0.664, 12.599, 4.363], [3.528, 3.767, 4.68], [5.075, 9.419, 3.484], [7.542, 11.035, 1.375], [6.236, 1.455, 5.709], [10.356, 12.384, 14.158], [2.369, 12.565, 12.085]], "Se": [[9.244, 13.515, 8.004], [7.151, 8.281, 3.764], [13.351, 6.756, 7.642], [13.532, 2.459, 3.929], [12.965, 1.983, 12.591], [9.346, 12.587, 1.817], [9.893, 7.094, 6.483], [7.023, 11.195, 13.519], [6.089, 7.701, 14.308], [2.677, 3.093, 2.572], [0.68, 6.105, 10.871], [13.133, 0.065, 7.061], [5.362, 5.241, 4.373], [0.499, 11.129, 12.08], [4.023, 2.099, 6.289], [0.531, 8.629, 4.989], [5.544, 6.884, 8.827], [3.464, 8.2, 2.199], [12.703, 13.176, 10.282], [7.761, 2.809, 6.914], [8.329, 10.245, 6.492], [10.573, 10.008, 13.918], [10.027, 0.902, 4.355], [7.109, 5.238, 9.388], [6.786, 0.213, 0.414], [1.812, 11.596, 2.571], [5.796, 8.468, 10.509], [8.329, 8.824, 1.795], [1.899, 0.039, 4.913], [11.297, 5.072, 10.585], [9.368, 4.99, 0.202], [4.038, 5.191, 11.927], [5.776, 13.885, 11.208], [6.364, 13.636, 6.138], [6.559, 1.523, 3.379], [10.46, 1.829, 9.669], [12.478, 8.922, 10.518], [0.656, 11.28, 6.378], [12.586, 6.627, 13.668], [1.49, 12.821, 8.062], [1.773, 8.93, 8.949], [5.865, 4.188, 0.839], [0.712, 0.453, 1.077], [8.995, 10.875, 10.503], [12.733, 13.006, 14.136], [3.462, 12.628, 14.172], [3.923, 11.193, 10.771], [9.634, 14.046, 12.602], [4.344, 2.437, 9.551], [7.296, 2.675, 12.062], [3.649, 1.944, 13.458], [1.735, 5.055, 5.499], [9.026, 4.561, 3.481], [11.331, 9.656, 3.735], [2.635, 8.31, 13.065], [9.063, 7.381, 11.681], [12.573, 5.853, 3.765], [4.03, 9.052, 5.609], [4.857, 10.656, 7.151], [2.476, 5.3, 7.743], [11.326, 3.642, 6.635], [11.826, 10.558, 7.465], [14.158, 8.545, 1.492], [1.844, 0.048, 10.934], [5.687, 11.624, 2.753], [12.825, 13.142, 3.544], [14.199, 2.89, 8.904]]}}, "structure_relaxed_by_dft": {"cubic_cell_side_angstrom": 14.465, "positions_angstrom": {"Ge": [[9.346, 2.953, 5.286], [8.371, 12.783, 5.517], [2.17, 9.78, 11.454], [12.853, 6.414, 11.384], [10.324, 8.983, 11.686], [0.299, 5.175, 8.556], [11.783, 5.781, 5.908], [5.88, 13.484, 13.705], [12.279, 0.581, 4.835], [4.097, 1.017, 11.388], [3.276, 11.425, 8.7], [10.307, 5.127, 13.225], [11.483, 14.176, 8.569], [12.649, 0.468, 1.404], [9.669, 10.929, 8.333], [13.13, 8.062, 3.47], [12.474, 2.882, 10.153], [10.453, 9.21, 5.853], [1.004, 1.427, 3.037], [6.1, 2.507, 13.883], [5.739, 4.081, 10.681], [6.726, 3.638, 3.083], [11.998, 14.238, 12.068], [7.366, 6.064, 13.637], [1.412, 9.311, 2.661], [4.588, 7.449, 12.379], [0.532, 12.55, 4.242], [3.496, 3.63, 4.699], [5.009, 9.44, 3.39], [7.589, 11.212, 1.567], [6.14, 1.308, 5.827], [10.237, 12.321, 14.02], [2.685, 12.588, 12.639]], "Se": [[9.265, 13.303, 8.025], [7.059, 8.249, 3.633], [13.393, 6.753, 7.353], [13.4, 2.428, 3.812], [13.008, 1.926, 12.304], [9.456, 12.742, 1.785], [9.794, 7.001, 6.359], [7.133, 11.48, 13.686], [5.978, 8.016, 14.189], [2.627, 3.084, 2.549], [0.639, 6.04, 10.724], [13.181, 14.407, 6.943], [5.403, 5.027, 4.479], [0.717, 11.276, 12.672], [3.909, 1.979, 6.342], [0.597, 8.529, 4.778], [5.291, 7.118, 8.767], [3.481, 8.49, 1.794], [12.806, 13.001, 10.166], [7.747, 2.609, 7.009], [8.264, 10.136, 6.484], [10.418, 9.934, 13.923], [9.941, 0.745, 4.44], [6.841, 5.384, 9.032], [7.19, 0.65, 0.396], [1.617, 11.652, 2.358], [5.724, 8.53, 10.562], [8.299, 8.949, 1.75], [1.761, 0.029, 4.795], [11.382, 4.974, 10.128], [9.199, 6.09, 0.8], [4.03, 5.213, 11.842], [5.927, 13.972, 11.391], [6.151, 13.476, 6.406], [6.467, 1.299, 3.483], [10.527, 1.665, 9.484], [12.482, 8.692, 10.738], [0.667, 11.271, 6.253], [12.56, 6.115, 13.662], [1.531, 12.915, 7.705], [1.804, 9.424, 9.18], [5.826, 4.315, 0.969], [0.577, 0.562, 0.896], [8.946, 10.601, 10.526], [12.626, 12.965, 14.049], [3.727, 13.215, 0.23], [4.185, 11.031, 11.685], [9.653, 13.917, 12.338], [4.453, 2.415, 9.539], [7.432, 2.992, 11.973], [3.827, 2.138, 13.44], [1.72, 4.996, 5.409], [8.995, 4.322, 3.342], [11.317, 9.63, 3.708], [2.313, 7.972, 12.96], [9.122, 6.971, 11.719], [12.4, 5.814, 3.614], [3.913, 8.941, 5.416], [4.793, 10.425, 7.044], [2.447, 5.518, 7.595], [11.264, 3.574, 6.563], [11.787, 10.331, 7.515], [14.044, 8.5, 1.333], [2.047, 14.351, 11.155], [5.797, 11.729, 3.037], [12.707, 13.13, 3.415], [14.271, 2.844, 8.575]]}}, "run_times": ["melt and quench on a learned NEP in LAMMPS, and an anneal on PET-MAD-S 1.6, 6 runs (100 atoms): 841 to 911 s each on 4 vCPUs (AMD EPYC).", "r²SCAN+rVV10 relaxation in VASP, 6 runs (100 atoms): 719 to 3,227 s each on 16 vCPUs (AMD EPYC, Intel Xeon).", "r²SCAN response to a field in VASP, 4 runs (100 atoms): 1,392 to 2,460 s each on 16 vCPUs (AMD EPYC).", "r²SCAN+rVV10 force constants in VASP, 4 runs (100 atoms): 354 to 859 s each on 16 vCPUs (AMD EPYC, Intel Xeon).", "r²SCAN+rVV10 elastic constants in VASP, 6 runs (100 atoms): 725 to 1,510 s each on 16 vCPUs (AMD EPYC, Intel Xeon).", "HSE06 levels in VASP, 4 runs (100 atoms): 120 to 255 s each on 16 vCPUs (AMD EPYC).", "r²SCAN optical spectrum in VASP, 4 runs (100 atoms): 504 to 810 s each on 16 vCPUs (AMD EPYC, Intel Xeon)."]}